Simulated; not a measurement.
{"formula": "Rh2TaGa", "space_group": "I4/mmm", "property": "electric field gradients and quadrupole couplings", "method": {"name": "r²SCAN", "program": "dft", "known_error": "In our tests on 74 crystals, 83 quadrupole couplings of various elements lay typically 10% from the measured ones, and within 25% four times in five, though small ones can be far off."}, "notes": ["The gradients are for atoms at rest. Vzz is the tensor's principal value of largest size. A coupling is the size of eQVzz/h, for the isotope's tabulated quadrupole moment Q (Stone, IAEA, INDC(NDS)-0833, 2021).", "Spin–orbit coupling is left out, which can move the gradients at and beside Ta. In our tests it moved some heavy elements' by next to nothing, and Bi's in Bi₂Se₃ by over half."], "caution": "Some of these results are doubtful; see the notes after them.", "structure": {"cell": {"a": 4.004, "c": 7.315}, "sites": [["Rh", "4d", 0, 0.5, 0.25], ["Ta", "2a", 0, 0, 0], ["Ga", "2b", 0, 0, 0.5]], "relaxed_in": "r²SCAN", "starting_structure": "a calculated one from the Open Quantum Materials Database"}, "values": {"sites": {"Rh": {"Vzz_1e21_V_per_m2": -2.77, "asymmetry": 0.0}, "Ta": {"Vzz_1e21_V_per_m2": -6.29, "asymmetry": 0.0, "isotope": "181Ta", "quadrupole_coupling_size_MHz": 482, "highest_NQR_line_MHz": 103}, "Ga": {"Vzz_1e21_V_per_m2": 2.15, "asymmetry": 0.0, "Vzz_axis": "along c", "isotope": "69Ga", "quadrupole_coupling_size_MHz": 8.89, "highest_NQR_line_MHz": 4.45}}}, "ground_state": {"method": "r²SCAN", "program": "dft", "energy_above_hull_meV_per_atom": 0, "magnetic_order": "none"}, "notes_on_the_results": {"notes": ["By Löwdin's projections, Ga's p orbital along the axis of Vzz holds 0.84 electrons, and the two across it 0.86 each on average. These counts move charge from anions to cations, so they compare only between sites with like neighbours, and to about 0.03 electron. In our tests an imbalance of under 0.2 electron followed the gradient poorly.", "At Rh and Ta, a coarser mesh of k-points may change the gradient by up to a quarter, or by 0.04 × 10²¹ V/m² where it is small."]}, "run_times": {"this_property": ["r²SCAN single point with electric field gradients (4 atoms, 18,000 k-points): 15 s on 16 vCPUs (AMD EPYC).", "r²SCAN single point with electric field gradients (4 atoms, 6,400 k-points): 26 s on 4 vCPUs (AMD EPYC).", "r²SCAN single point (4 atoms, 3,456 k-points): 19 s on 4 vCPUs (AMD EPYC).", "Together these used 7.0 vCPU-minutes."]}}